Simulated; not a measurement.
{"material": "amorphous Si₈₀B₂₀ oxide", "nominal_atomic_percent": {"B": 6.9, "O": 65.52, "Si": 27.59}, "how_its_cells_were_made": "The learned potential PET-MAD-S 1.6 cooled 6 melts of about 100 atoms (starting temperature 4300 to 4500 K) at 120 K/ps, with its pressure corrected to DFT's, to 45% of their starting temperature, and then to 300 K in a few ps. VASP, in r²SCAN+rVV10 without spin, then relaxed each glass's atoms and volume at 0 K. Springs kept the hot anions from pairing. So fast a quench leaves more disorder than a real glass has, and the composition may really crystallise or unmix.", "caution": "Some of these results are doubtful; see the notes after them.", "cells": 6, "density": {"method": "The volume that VASP's r²SCAN+rVV10 gave after the learned potential's quench.", "known_error": "It was 4% from the measured density (root mean square) in 45 oxide glasses and dense films.", "caution": "Some of these results are doubtful; see the notes after them.", "g_per_cm3": 2.12, "notes_on_the_results": {"caution": ["In cell 5, 19% of the volume lies over 2.2 Å from any atom, where another cell of this glass has 4%. Such holes can put the density, the conductivity and the dielectric constants far under a dense film's."]}}, "thermal_conductivity": {"method": "Calculated by the harmonic theory of Allen and Feldman, in r²SCAN+rVV10 without spin, by our plane-wave PAW DFT code. That relaxed each cell's atoms again at its volume, to 0.003 eV/Å, and found its force constants by perturbation theory, at 500 eV and Γ. They were interpolated to 4×4×4 wavevectors, with the long-ranged forces of the Born charges. A mode's diffusivity sums its couplings to the others by the heat flux, and we gave that sum's delta function a Gaussian's standard deviation of 1.5 to 1.6 meV, which is four spacings of the lower half of the modes. The modes have Bose–Einstein statistics, and the structure is frozen at every temperature. Anharmonicity, the long free paths of sound waves, any electrons' heat and a film's interfaces are left out.", "known_error": "It usually reads low, and it failed its check on films. For about 55 bulk oxide glasses at room temperature, it gave a median 0.8 of the measured value, and 0.65 to 1.1 for eight in ten. About a quarter of those were measured as diffusivities, which we multiplied by our own heat capacities. For 19 oxide and nitride films the median was 0.8 too, but that range was 0.5 to 1.6, and it predicted the changes between one laboratory's films no better than assuming none. In–Zn and In–Ga–Zn oxides read 0.45 to 0.75, and no oxide of Hf or Zr could be checked. Other temperatures are nearly unchecked, and the cold values can be much lower still, as Si₃N₄'s was at 100 K.", "numerical_tests": "In tests on three to fourteen oxide cells each, other k-points, a higher cutoff or HSE06 moved the value at 300 K by under 2%. Twice the atoms moved Al₂O₃'s by 2%, and SiO₂'s by −1 ± 8%. VASP's force constants, with our own sum, agreed within 3% in two cells.", "at_300_k_w_per_m_k": 0.835, "its_standard_error_over_the_cells": 0.03, "by_cell_at_300_k_w_per_m_k": {"1": 0.885, "2": 0.819, "3": 0.914, "4": 0.856, "5": 0.672, "6": 0.863}, "thermal_diffusivity_at_300_k_mm2_per_s": 0.524, "by_temperature_w_per_m_k": {"100 K": 0.421, "150 K": 0.578, "200 K": 0.69, "250 K": 0.772, "300 K": 0.835, "400 K": 0.923, "500 K": 0.979, "600 K": 1.02}}, "minimum_thermal_conductivity": {"method": "Cahill and Pohl's formula, for comparison, with the speeds of sound from Voigt's averages of VASP's r²SCAN+rVV10 elastic constants. For those a learned potential proposed how the ions follow a strain.", "known_error": "For about 75 oxides and nitrides, the value at 300 K was a median 1.0 times the measured one, and 0.7 to 1.6 for eight in ten. Such cells' Young's moduli average about a fifth under the measured ones, so the speeds are probably a tenth low.", "longitudinal_and_transverse_speeds_km_per_s": [5.37, 3.17], "at_300_k_w_per_m_k": 0.96, "at_high_temperature_w_per_m_k": 1.1}, "thermodynamics": {"method": "Our harmonic sums over the same r²SCAN+rVV10 modes of our DFT code, at constant volume.", "known_error": "They weren't checked against measurements. They leave out anharmonicity, expansion, the glass transition and the configurational entropy.", "heat_capacity_j_per_g_k": {"100 K": 0.272, "150 K": 0.421, "200 K": 0.549, "250 K": 0.659, "300 K": 0.753, "400 K": 0.901, "500 K": 1.0, "600 K": 1.08}, "vibrational_entropy_at_300_k_j_per_k_and_mole_of_atoms": 13.9, "zero_point_energy_mev_per_atom": 110.0}, "vibrations": {"method": "Our sums over the same harmonic r²SCAN+rVV10 modes and Allen–Feldman diffusivities of our DFT code, with the cells pooled. A participation ratio is 1 where all atoms share a mode's energy equally.", "known_error": "They weren't checked against measurements. In four cells of various glasses, VASP's wavenumbers agreed within about 5 cm⁻¹ (root mean square). So small a cell describes the lowest band poorly, and overstates a localised mode's participation ratio.", "columns": ["per cent of the modes", "their mean diffusivity in mm²/s", "per cent of the conductivity at 300 K", "their mean participation ratio at Γ", "per cent of the infrared intensity at Γ, by the Born charges of every cell"], "by_wavenumber_per_cm": {"0 to 100": [7.0, 0.895, 20.6, 0.46, 0.0], "100 to 200": [10.3, 0.787, 25.8, 0.47, 0.1], "200 to 300": [10.9, 0.586, 19.0, 0.46, 0.5], "300 to 400": [12.2, 0.457, 14.8, 0.46, 2.8], "400 to 500": [11.0, 0.328, 8.4, 0.44, 8.4], "500 to 600": [5.0, 0.286, 2.8, 0.38, 2.7], "600 to 700": [6.2, 0.318, 3.1, 0.29, 2.7], "700 to 800": [5.9, 0.348, 2.6, 0.31, 2.9], "800 to 900": [6.5, 0.152, 1.0, 0.21, 5.6], "900 to 1000": [4.9, 0.079, 0.3, 0.11, 10.5], "1000 to 1100": [6.5, 0.158, 0.5, 0.15, 28.9], "1100 to 1200": [7.0, 0.236, 0.7, 0.2, 16.2], "1200 to 1300": [2.6, 0.185, 0.2, 0.12, 4.8], "1300 to 1400": [2.2, 0.17, 0.1, 0.06, 8.1], "1400 to 1500": [1.5, 0.169, 0.0, 0.05, 4.9], "1500 to 1600": [0.2, 0.104, 0.0, 0.03, 0.7], "2000 to 2100": [0.1, 0.007, 0.0, 0.02, 0.2]}}, "dielectric_response": {"method": "Perturbation theory in r²SCAN+rVV10 by our DFT code, on a shifted 2×2×2 mesh, with the ions' part from the harmonic modes at Γ. One soft mode can dominate that part in a cell, so these are medians over every cell.", "known_error": "These weren't themselves checked against measurements. In 356 oxide cells both constants were a median 2% above those of a method in VASP, whose static constant erred by about 25% against measured oxides. That one was 1.6 to 1.8 times too high for five of nine films with much La or Zr, and only 0.4 to 0.6 of the four highest measured constants, those of Nb₂O₅, SrTa₂O₆, LaLuO₃ and a bismuth borate.", "electronic_dielectric_constant": 2.16, "static_dielectric_constant": 3.77, "mean_born_charges_e": {"B": 2.17, "O": -1.58, "Si": 3.21}}, "notes_on_the_results": {"caution": ["In these cells, as last relaxed in r²SCAN+rVV10 by our DFT code, boron has only two neighbours within 2 Å at 1 of 42 sites. The learned potential's fast quench often leaves such atoms, which a real glass needn't have. In r²SCAN+rVV10, cells with them typically have a harmonic mode at 1,800 to 2,100 cm⁻¹, which cells without them lack."]}, "run_times": ["r²SCAN+rVV10 relaxation, perturbation theory with a field and Allen–Feldman sums in our DFT code, 6 runs (96 to 104 atoms): 372 to 937 s each on 16 vCPUs (AMD EPYC)."]}